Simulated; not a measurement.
{"formula": "EuPdP", "space_group": "P6_3/mmc", "property": "phonon spectrum", "method": {"name": "harmonic phonons by finite displacements in r²SCAN", "program": "The DFT code for the forces and phonopy 4.13 for the interpolation, with our own scripts for the force constants and sums", "known_error": "In our tests on crystals that r²SCAN makes magnetic metals, the highest optical frequency at Γ, without any longitudinal shift, was typically 4% from the measured one and at worst 19% (12 crystals), but it gave a stable ferromagnet (hcp Co) a large imaginary mode in two programs."}, "notes": ["The force constants are from frozen waves at 8 distinct wavevectors, on a superlattice that is at least 16 Å across.", "The electrons are smeared by 0.15 eV, which weakens any anomaly that comes from the Fermi surface.", "The sums over the modes are given whether or not the crystal survives to each temperature, and leave out anharmonicity, thermal expansion, the electrons' part and the spins' part.", "The k-points can move a metal's low modes far: in our tests a denser mesh raised one by half in one metal, and made a large imaginary one real in another.", "An instability that the Fermi surface causes between the calculated wavevectors could be missed, as could a weak one to a uniform strain.", "The Debye temperature is that of a Debye spectrum with the same mean frequency, and can lie far from the usual one, which rests on the sound waves.", "The dispersion's lines are in the reciprocal axes of the conventional cell, and run from Γ up to the wave that doubles the primitive cell. A point with * is interpolated, which is least sure for the lowest branches, and can make a real mode imaginary.", "The remaining notes are on the crystal's structure and ground state.", "r²SCAN puts Eu's filled 4f levels too high, which narrows the gap of a compound of divalent Eu or closes it, and its volume can be 5% too small. It also binds trivalent Eu too weakly, by about 0.6 eV for each Eu atom beyond its usual error, in our test against measurement.", "r²SCAN can choose the wrong magnetic order in a metal."], "caution": "The crystal's structure or ground state is in some doubt; see the notes after the results.", "values": {"has_imaginary_modes": false, "highest_frequency_cm-1": 324, "optical_frequencies_at_gamma_cm-1": [73, 73, 83, 83, 98, 109, 109, 111, 112, 150, 173, 301, 301, 308, 308], "frequencies_at_zone_boundary_cm-1": {"A": [43, 43, 43, 43, 66, 66, 101, 101, 101, 101, 114, 114, 172, 172, 305, 305, 305, 305], "M": [71, 76, 82, 85, 93, 96, 96, 98, 106, 121, 151, 151, 157, 162, 301, 302, 320, 321], "L": [78, 78, 82, 82, 91, 91, 95, 95, 116, 116, 153, 153, 160, 160, 302, 302, 320, 320]}, "dispersion_cm-1": {"(ζ, 0, 0)": {"ζ = 0": [0, 0, 0, 73, 73, 83, 83, 98, 109, 109, 111, 112, 150, 173, 301, 301, 308, 308], "ζ = 1/8*": [25, 26, 53, 71, 75, 83, 85, 103, 108, 113, 113, 119, 149, 169, 301, 303, 307, 308], "ζ = 1/4": [50, 50, 70, 78, 85, 90, 93, 106, 108, 115, 125, 135, 149, 162, 300, 304, 307, 310], "ζ = 3/8*": [68, 69, 74, 80, 92, 93, 100, 104, 105, 119, 144, 149, 151, 160, 300, 303, 315, 317], "ζ = 1/2": [71, 76, 82, 85, 93, 96, 96, 98, 106, 121, 151, 151, 157, 162, 301, 302, 320, 321]}, "(ζ, ζ, 0)": {"ζ = 0": [0, 0, 0, 73, 73, 83, 83, 98, 109, 109, 111, 112, 150, 173, 301, 301, 308, 308], "ζ = 1/6*": [57, 57, 70, 78, 89, 89, 99, 106, 111, 113, 130, 139, 150, 160, 301, 304, 310, 312], "ζ = 1/4": [73, 76, 78, 81, 93, 94, 102, 108, 109, 113, 147, 149, 152, 158, 308, 309, 319, 320], "ζ = 1/3*": [75, 75, 91, 91, 91, 94, 97, 109, 109, 112, 150, 150, 155, 155, 313, 313, 323, 324], "ζ = 1/2": [71, 76, 82, 85, 93, 96, 96, 98, 106, 121, 151, 151, 157, 162, 301, 302, 320, 321]}, "(0, 0, ζ)": {"ζ = 0": [0, 0, 0, 73, 73, 83, 83, 98, 109, 109, 111, 112, 150, 173, 301, 301, 308, 308], "ζ = 1/8*": [11, 11, 18, 69, 69, 87, 87, 96, 109, 109, 111, 112, 152, 173, 302, 302, 308, 308], "ζ = 1/4*": [22, 22, 36, 62, 62, 89, 92, 92, 107, 107, 112, 113, 158, 175, 302, 302, 307, 307], "ζ = 3/8*": [33, 33, 52, 53, 53, 79, 97, 97, 105, 105, 113, 114, 165, 175, 303, 303, 306, 306], "ζ = 1/2": [43, 43, 43, 43, 66, 66, 101, 101, 101, 101, 114, 114, 172, 172, 305, 305, 305, 305]}}, "density_of_states": {"bin_width_cm-1": 20, "percent_of_modes": [0, 1, 3, 15, 21, 17, 3, 15, 3, 0, 0, 0, 0, 0, 0, 19, 3]}, "mean_frequency_cm-1": 151, "mean_frequency_by_element_cm-1": {"Eu": 89, "Pd": 122, "P": 241}, "debye_temperature_of_the_mean_frequency_K": 289, "widest_gap_cm-1": 125, "branch_groups": [{"branches": 14, "range_cm-1": [0, 175], "kinetic_energy_percent": {"Eu": 43, "Pd": 40, "P": 17}}, {"branches": 4, "range_cm-1": [300, 324], "kinetic_energy_percent": {"P": 89, "Pd": 11}}], "zero_point_energy_meV_per_atom": 28.1, "vibrational_free_energy_meV_per_atom": {"50 K": 27, "100 K": 22, "200 K": -1, "298 K": -34, "600 K": -181, "1000 K": -435}, "vibrational_entropy_J_per_K_mol_atoms": {"50 K": 5.1, "100 K": 14.6, "200 K": 28.4, "298 K": 37.5, "600 K": 54.4, "1000 K": 67.1}, "isochoric_heat_capacity_J_per_K_mol_atoms": {"50 K": 9.8, "100 K": 17.2, "200 K": 22.1, "298 K": 23.6, "600 K": 24.6, "1000 K": 24.8}, "isochoric_specific_heat_at_298_K_J_per_g_K": 0.244, "mean_on_site_force_constant_N_per_m": {"Eu": 77, "Pd": 116, "P": 119}, "rms_displacement_along_one_axis_at_298_K_Å": {"Eu": 0.09, "Pd": 0.088, "P": 0.093}, "rms_displacement_along_one_axis_at_0_K_Å": {"Eu": 0.037, "Pd": 0.039, "P": 0.052}, "rms_displacement_by_axis_at_298_K_Å": {"Eu": {"c": 0.087, "perpendicular to c": 0.091}, "Pd": {"c": 0.097, "perpendicular to c": 0.083}, "P": {"c": 0.113, "perpendicular to c": 0.082}}}, "structure": {"cell": {"a": 4.145, "c": 8.327}, "sites": [["Eu", "2a", 0, 0, 0], ["Pd", "2c", "1/3", "2/3", 0.25], ["P", "2d", "1/3", "2/3", 0.75]], "relaxed_in": "r²SCAN", "starting_structure": "a calculated one from the Materials Project"}, "ground_state": {"method": "r²SCAN", "program": "dft", "energy_above_hull_meV_per_atom": 0, "magnetic_order": "ferromagnetic", "kind_of_order_is_decided_in_this_method": false}, "notes_on_the_results": {"notes": ["The zone's boundary is listed only where a wave doubles the cell. The softest mode there has 56% of its kinetic energy on Eu and 35% on Pd, and moves the atoms mostly perpendicular to c.", "The forces are those of its calculated ferromagnetic order at 0 K.", "The remaining notes are on the crystal's structure and ground state.", "Learned potentials relaxed some other structures of this formula and put them higher, and DFT didn't calculate them, so one may still be lower.", "The magnetic order is undecided, since the lowest states are too close to rank with confidence."]}, "run_times": {"this_property": ["r²SCAN single point (6 atoms, 864 k-points, spin-polarised): 57 s on 4 vCPUs (Intel Xeon).", "r²SCAN single point, 27 runs (spin-polarised): from 39 s (6 atoms, 864 k-points) to 9.7 min (24 atoms, 216 k-points) on 16 vCPUs, summing to 2.0 h.", "phonopy, phonon spectrum and thermal properties from given force constants (6 atoms): 2 s on 4 vCPUs (AMD EPYC).", "phonopy, phonon density of states from given force constants (6 atoms): 1 s on 4 vCPUs (AMD EPYC).", "phonopy, phonon dispersion from given force constants (6 atoms): 1 s on 4 vCPUs (AMD EPYC).", "Together these used 32 vCPU-hours."]}}